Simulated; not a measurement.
{"formula": "BaCa3Pt", "space_group": "P-1", "property": "plasma frequency and Fermi velocity", "method": {"name": "r²SCAN+rVV10", "program": "The DFT code and BoltzTraP2 26.3.1", "known_error": "In our tests on 28 metals, its plasma frequencies missed the measured ones by 13% in the median and were mostly too high, most of all in the magnets Fe and FeSn, at 1.7 and 2.6 times the measured."}, "notes": ["BoltzTraP2 interpolated the bands from 5854 irreducible k-points. The sums over the Fermi surface are at 300 K, without spin–orbit coupling. The plasma frequency is Drude's, unscreened. All electrons are taken to have one mean free path λ, which isn't calculated. Correlations that make electrons heavier are left out."], "caution": "The crystal's structure or ground state is in some doubt; see the notes after the results.", "values": {"plasma_frequency_eV": 2.04, "rms_fermi_velocity_1e5_m_per_s": 3.04, "resistivity_times_mean_free_path_1e-16_ohm_m2": 38.5, "lowest_plasma_frequency_eV": 1.86, "highest_plasma_frequency_eV": 2.25, "resistivity_times_mean_free_path_along_best_axis_1e-16_ohm_m2": 31.4, "resistivity_times_mean_free_path_along_worst_axis_1e-16_ohm_m2": 45.1}, "structure": {"cell": {"a": 6.992, "b": 7.951, "c": 8.142, "alpha": 117.19, "beta": 90.54, "gamma": 90.09}, "sites": [["Ba", "2i", 0.1789, 0.8639, 0.6328], ["Ca", "2i", 0.1885, 0.3585, 0.1215], ["Ca", "2i", 0.3164, 0.8566, 0.1218], ["Ca", "2i", 0.3302, 0.3811, 0.6513], ["Pt", "1a", 0, 0, 0], ["Pt", "1e", 0.5, 0.5, 0]], "relaxed_in": "r²SCAN+rVV10", "starting_structure": "a calculated one from the Alexandria database"}, "ground_state": {"method": "r²SCAN+rVV10", "program": "dft", "energy_above_hull_meV_per_atom": 52, "magnetic_order": "none"}, "notes_on_the_results": {"notes": ["The plasma frequency is 2.25 eV at 8° from [111], 1.98 at 18° from b and 1.86 at 15° from [1−1−1], with a root mean square of 2.04. On their own k-mesh, these sums have 0.69 states per eV and atom at the Fermi level.", "The resistivity times λ is 31.4 × 10⁻¹⁶ Ω m² at 11° from [111], 41.7 at 19° from b and 45.1 at 13° from [1−1−1], with a harmonic mean of 38.5.", "The remaining notes are on the crystal's structure and ground state.", "Another structure of this formula, one from Alexandria in space group I4mm, lies 13 meV per atom below the crystal."]}, "run_times": {"this_property": ["r²SCAN+rVV10 single point with band energies, 13 runs (10 atoms, 120 k-points): from 27 s (bands at 282 k-points) to 2.4 min (bands at 1,464 k-points) on 16 vCPUs (Intel Xeon), summing to 14 min.", "BoltzTraP2, band interpolation and Boltzmann transport, 4 runs (10 atoms, 7 bands): from 2 s (110 irreducible k-points) to 13 s (2,082 irreducible k-points) on 4 vCPUs (AMD EPYC), summing to 20 s.", "BoltzTraP2, band interpolation and Boltzmann transport (10 atoms, 7 bands, 5,854 irreducible k-points): 61 s on 32 vCPUs (AMD EPYC).", "Together these used 4.3 vCPU-hours."]}}